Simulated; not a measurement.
{"formula": "KPO3NH3", "space_group": "P2_1/c", "property": "Seebeck coefficient against doping and temperature", "of": {"carriers": "electrons"}, "method": {"name": "Boltzmann equation at a constant relaxation time, on r²SCAN's bands with spin–orbit coupling", "program": "The DFT code and BoltzTraP2 26.3.1", "known_error": "In our only tests with gaps over 1 eV in r²SCAN, on three oxides and TiCoSb, whose gaps reach 2.2 eV, it fell short of all 14 measured coefficients, typically by a third. Our checks add no k-points between the lines that a note describes, so a value can occasionally be off by several times what they show, above all where many bands cross near an edge, as in a supercell."}, "notes": ["Each mass is that of one parabolic band with as many electrons and the same conductivity or Seebeck coefficient.", "The values without an axis are for grains of all orientations side by side. In so low a symmetry the axes are the conductivity's principal ones, which are found anew at each doping and temperature.", "While one sign of carrier conducts, the coefficient depends on how the relaxation time changes with energy, and not on its length. The second set of values has scattering in proportion to the density of states, which in doped crystals missed measurements by more, nearly always falling short, and sometimes had the wrong sign.", "The highest power factor is sought among the dopings of 10¹⁷ to 10²¹ per cm³ that give the coefficient the carriers' own sign, and leave the Fermi level within 0.5 eV of the gap.", "Doping only moves the Fermi level in the static crystal's bands, which is crude at 10²¹ per cm³. Phonon drag and polarons are left out, and whether the crystal can be so doped or so heated isn't calculated.", "The remaining notes are on the crystal's structure and ground state.", "The gap in r²SCAN is typically 20 to 30% too narrow, by our tests."], "caution": "The crystal's structure or ground state is in some doubt; see the notes after the results.", "values": {"net_doping_per_cm3": [1e+18, 1e+19, 1e+20, 1e+21], "seebeck_coefficient_microvolt_per_K": {"300 K": [-419, -227, -76, null], "600 K": [-509, -313, -135, null], "900 K": [-562, -365, -179, null]}, "seebeck_coefficient_with_scattering_by_density_of_states_microvolt_per_K": {"300 K": [-374, -186, -50, null], "600 K": [-462, -267, -98, null], "900 K": [-514, -317, -136, null]}, "seebeck_coefficient_by_axis_microvolt_per_K": {"best conducting": {"300 K": [-419, -227, -76, null], "600 K": [-509, -313, -136, null], "900 K": [-563, -366, -180, null]}, "second": {"300 K": [null, null, -76, null], "600 K": [-509, -313, -135, null], "900 K": [-562, -365, -178, null]}, "third": {"300 K": [-418, -226, -76, null], "600 K": [-508, -312, -135, null], "900 K": [-562, -365, -178, null]}}, "conductivity_over_relaxation_time_1e18_per_ohm_m_s": {"300 K": [0.05, 0.5, 4.8, null], "600 K": [0.049, 0.48, 4.7, null], "900 K": [0.047, 0.47, 4.6, null]}, "conductivity_over_relaxation_time_by_axis_1e18_per_ohm_m_s": {"best conducting": {"300 K": [0.055, 0.54, 5.3, null], "600 K": [0.053, 0.53, 5.2, null], "900 K": [0.052, 0.52, 5.1, null]}, "second": {"300 K": [null, null, 4.6, null], "600 K": [0.047, 0.46, 4.5, null], "900 K": [0.045, 0.45, 4.4, null]}, "third": {"300 K": [0.047, 0.47, 4.5, null], "600 K": [0.046, 0.45, 4.4, null], "900 K": [0.044, 0.44, 4.3, null]}}, "fermi_level_above_the_conduction_band_bottom_eV": {"300 K": [-0.06, 0.01, 0.13, null], "600 K": [-0.18, -0.05, 0.12, null], "900 K": [-0.31, -0.13, 0.09, null]}, "conductivity_mass_in_electron_masses": {"300 K": [0.57, 0.57, 0.59, null], "600 K": [0.58, 0.58, 0.6, null], "900 K": [0.59, 0.6, 0.61, null]}, "seebeck_mass_in_electron_masses": {"300 K": [0.56, 0.56, 0.57, null], "600 K": [0.56, 0.56, 0.57, null], "900 K": [0.57, 0.57, 0.57, null]}, "highest_power_factor_over_relaxation_time_1e10_W_per_m_K2_s": {"300 K": 3.1, "600 K": 8.7, "900 K": 16}, "doping_at_that_power_factor_per_cm3": {"300 K": 4e+19, "600 K": 1e+20, "900 K": 2e+20}, "seebeck_coefficient_at_that_power_factor_microvolt_per_K": {"300 K": -131, "600 K": -133, "900 K": -136}, "gap_of_these_bands_eV": 5.39}, "structure": {"cell": {"a": 6.118, "b": 6.878, "c": 11.872, "beta": 120.42}, "sites": [["K", "4e", 0.0386, 0.0114, 0.2901], ["P", "4e", 0.34, 0.6588, 0.5889], ["O", "4e", 0.1406, 0.7041, 0.4491], ["O", "4e", 0.2698, 0.7155, 0.6896], ["O", "4e", 0.3908, 0.205, 0.8752], ["N", "4e", 0.3354, 0.103, 0.0901], ["H", "4e", 0.1613, 0.1514, 0.0755], ["H", "4e", 0.3566, 0.1525, 0.0133], ["H", "4e", 0.4798, 0.1638, 0.1763]], "relaxed_in": "r²SCAN", "starting_structure": "a calculated one from the Materials Project"}, "ground_state": {"method": "r²SCAN", "program": "dft", "energy_above_hull_meV_per_atom": 0, "magnetic_order": "none"}, "notes_on_the_results": {"notes": ["The bands have a gap of 5.39 eV, against a gap of 5.39 eV without spin–orbit coupling.", "Within 0.3 eV of their bottom, the conduction bands have minima at Γ (one valley).", "The sums count the calculated bands' states within 1.2 eV of the band edges, with BoltzTraP2's limit on the Fermi function's argument (fd._FD_XMAX) set to 60. For the second set, our script finds the mean squared velocity at each energy in bins of 0.005 meV, on up to eight randomly shifted k-meshes.", "BoltzTraP2 interpolated the bands from 330 k-points that symmetry leaves distinct, and misses further points near the edges by about 1 meV. The crystal's lattice planes lie up to 10.2 Å apart, so each k-point near a band edge was put on a line of 12 across the zone, at right angles to those planes. As a check, the sums were repeated with lines of half as many, and with a Fourier series that is smoother from one line to the next, each time with other random shifts. That changes the given tables of Seebeck coefficients and conductivities by 4% or less, with a coefficient's size taken as at least 86 μV/K and at most 500. Any that it changes by over 5%, or doesn't give, is null, as is an axis's coefficient wherever its conductivity is. So is any mass or power factor that rests on one, or itself changes by over 10%, or whose best doping isn't settled.", "A Seebeck coefficient is also null where the Fermi level would lie over 0.5 eV beyond the gap, which wasn't calculated.", "The remaining notes are on the crystal's structure and ground state.", "Learned potentials relaxed some other structures of this formula and put them higher, and DFT didn't calculate them, so one may still be lower."]}, "run_times": {"this_property": ["r²SCAN+SOC single point with band energies, 3 runs (36 atoms, 24 k-points): from 17 s (bands at 32 k-points) to 49 s (bands at 47 k-points) on 16 vCPUs, summing to 1.7 min.", "r²SCAN+SOC single point with band energies (36 atoms, 24 k-points, bands at 206 k-points): 19 min on 16 vCPUs (Intel Xeon).", "BoltzTraP2, band interpolation and Boltzmann transport, 3 runs (36 atoms, 14 bands): from 16 s (234 irreducible k-points) to 19 s (330 irreducible k-points) on 4 vCPUs (AMD EPYC), summing to 52 s.", "BoltzTraP2, band interpolation and search for valleys (36 atoms, 14 bands, 130 irreducible k-points): 2 s on 4 vCPUs (AMD EPYC).", "Together these used 5.7 vCPU-hours."]}}